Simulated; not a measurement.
{"formula": "Ti6IrZn", "space_group": "Pm-3", "property": "relaxed structure and formation energy", "method": {"name": "r²SCAN", "program": "dft", "known_error": "On alloys and other crystals with few anions or none in our tests, it missed measured formation enthalpies by 0.05 eV per atom and volumes by 1.5% on average. Its competing phases and elements may have used any of our builds. Put on one zero, their energies agreed within 0.13 meV per atom in nine of ten, but about one magnetic run in fifty ended in another state."}, "notes": ["A learned potential took the relaxation's first steps, and DFT finished it. No distortion of lower symmetry was looked for, except any that an order of spins or orbitals brings, so the crystal may be unstable against one.", "The values with spin–orbit coupling rest on a further run, with no atom moved and the spins started along c. All the others leave it out.", "The hull is built from a list of measured and predicted phases of these elements, in the same method. Most of those were relaxed by a learned potential and then loosely by DFT, which in a few left the potential's cell as it was.", "In our tests the cohesive energies of 22 transition metals missed by 0.4 eV per atom on average, and a compound carries its elements' errors in proportion.", "The states at the Fermi level are averaged over about 0.1 eV.", "The formation energy is relative to ω-Ti (lower in r²SCAN than its usual form), fcc Ir and hcp Zn.", "Our list of phases has no other structure of this formula, so none was compared.", "r²SCAN can give a metal moments that are too large, or that the real one lacks, and can choose the wrong order."], "caution": "Some of these results are doubtful; see the notes after them.", "structure": {"cell": {"a": 5.029}, "sites": [["Ti", "6f", 0.2499, 0, 0.5], ["Ir", "1a", 0, 0, 0], ["Zn", "1b", 0.5, 0.5, 0.5]], "relaxed_in": "r²SCAN", "before_relaxation": {"source": "a calculated one from the Open Quantum Materials Database", "space_group": "Pm-3", "cell": {"a": 5.017}, "sites": [["Ti", "6f", 0.2459, 0, 0.5], ["Ir", "1a", 0, 0, 0], ["Zn", "1b", 0.5, 0.5, 0.5]]}}, "values": {"formation_energy_eV_per_atom": -0.359, "energy_above_hull_meV_per_atom": 16, "cohesive_energy_eV_per_atom": 4.95, "band_gap_eV": 0.0, "states_at_fermi_level_per_eV_per_atom": 0.75, "unenhanced_sommerfeld_coefficient_mJ_per_K2_per_mol_of_atoms": 1.77, "density_g_per_cm3": 7.11, "volume_Å3_per_atom": 15.9, "magnetic_order": "ferromagnetic", "kind_of_order_is_decided_in_this_method": false, "net_moment_μB_per_formula_unit": 3.68, "formation_energy_with_spin_orbit_eV_per_atom": -0.362, "band_gap_with_spin_orbit_eV": 0.0, "states_at_fermi_level_with_spin_orbit_per_eV_per_atom": 0.75, "dimensions_of_bonding": 3, "is_polar": false, "nearest_neighbours_Å": {"Ti–Ti": 2.51, "Ti–Ir": 2.81, "Ti–Zn": 2.81}, "neighbours": {"Ti": "10 Ti (1 at 2.51, 1 at 2.52 and 8 at 3.08 Å), 2 Ir at 2.81 Å and 2 Zn at 2.81 Å", "Ir": "12 Ti at 2.81 Å [icosahedron]", "Zn": "12 Ti at 2.81 Å [icosahedron]"}, "lowest_mixture_of_other_formulas": [{"formula": "Ti3Ir", "space_group": "Pm-3n", "share_of_atoms": 0.5, "formation_energy_eV_per_atom": -0.614, "structure_is_from": "the Materials Project"}, {"formula": "Ti2Zn", "space_group": "I4/mmm", "share_of_atoms": 0.375, "formation_energy_eV_per_atom": -0.18, "structure_is_from": "the Materials Project"}, {"formula": "Ti", "share_of_atoms": 0.125}], "energy_above_that_mixture_meV_per_atom": 16}, "notes_on_the_results": {"notes": ["The relaxed crystal is itself among the listed phases, one from OQMD.", "The magnetic order is undecided, since the lowest states are too close to rank with confidence."]}, "run_times": {"relaxation_and_ground_state": ["The learned potential PET-MAD, first guess at the structure, which DFT may not use (8 atoms): 15 s on 4 vCPUs (AMD EPYC).", "r²SCAN single point, 6 runs (8 atoms): from 9 s (432 k-points, light settings) to 27 s (432 k-points, spin-polarised, light settings) on 4 vCPUs (AMD EPYC), summing to 1.9 min.", "r²SCAN single point, 8 runs (spin-polarised): from 14 s (16 atoms, 6×6×6 k-mesh, light settings) to 52 s (16 atoms, 432 k-points) on 16 vCPUs (AMD EPYC), summing to 3.2 min.", "r²SCAN relaxation, 8 runs (spin-polarised): from 17 s (8 atoms, 432 k-points, 6 steps) to 40 s (16 atoms, 6×6×6 k-mesh, 7 steps) on 16 vCPUs, summing to 3.9 min.", "r²SCAN relaxation (8 atoms, 432 k-points, 6 steps): 14 s on 4 vCPUs (AMD EPYC).", "r²SCAN single point, 4 runs (spin-polarised, light settings): from 36 s (16 atoms, 216 k-points) to 57 s (8 atoms, 432 k-points) on 16 vCPUs (AMD EPYC), summing to 3.0 min.", "r²SCAN single point, 2 runs (8 atoms, 432 k-points, spin-polarised, light settings): 1.8 to 2.2 min each on 4 vCPUs (AMD EPYC).", "r²SCAN single point with band energies (8 atoms, 864 k-points, bands at 100 k-points, spin-polarised): 12 s on 16 vCPUs (AMD EPYC).", "r²SCAN single point with density of states (8 atoms, 128 k-points, 1,024-point k-mesh for the density of states, spin-polarised): 27 s on 4 vCPUs (AMD EPYC).", "r²SCAN+SOC single point with density of states (8 atoms, 128 k-points, 1,024-point k-mesh for the density of states): 92 s on 16 vCPUs (AMD EPYC).", "Together these used 3.6 vCPU-hours."]}}